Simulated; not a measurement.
{"formula": "C26H36CoN2O14", "space_group": "P-1", "property": "effective masses", "method": {"name": "r²SCAN+rVV10 without spin–orbit coupling or phonons, as the bare bands' conductivity masses, averaged over each edge's carriers at 300 K", "program": "The DFT code and BoltzTraP2 26.3.1"}, "notes": ["A carrier's mass is the harmonic mean over directions.", "The distance to the next band is the least at one k-point, among the states within 0.1 eV of the edge.", "A density-of-states mass is that of one band with both spins which would hold as many carriers.", "The moments are held in their order, which a real crystal may have lost at 300 K. Another order, even of nearly the same energy, can halve or double a heavy mass.", "Values are capped at 50 mₑ. A heavier mass is only rough, and the interpolation's noise can make it far too light.", "Coordinates of k are in the reciprocal axes of the conventional cell.", "The remaining notes are on the crystal's structure and ground state.", "Without a U, the gap in r²SCAN+rVV10 of a compound with moments on an open d shell can be several times too narrow.", "r²SCAN+rVV10 can choose the wrong magnetic order, or give one to a crystal that really has none."], "caution": "Some of these results are doubtful; see the notes after them.", "values": {"electron_mass_mₑ": "over 50", "electron_masses_by_direction_mₑ": {"at 12° from a": "over 50", "at 12° from the normal to the ac plane": "over 50", "normal to the ab plane": "over 50"}, "electron_density_of_states_mass_mₑ": 14, "effective_density_of_conduction_states_at_300_K_per_cm3": 1.3e+21, "conduction_bottom_at": "zone-boundary point k = (0, 0, 0.5)", "distance_to_the_next_conduction_band_of_its_spin_eV": 0.43, "distance_to_the_conduction_bottom_of_the_other_spin_eV": 0.44, "hole_mass_mₑ": "over 50", "hole_masses_by_direction_mₑ": {"at 18° from [1−10]": "over 50", "at 15° from [110]": "over 50", "normal to the ab plane": "over 50"}, "hole_density_of_states_mass_mₑ": 15, "effective_density_of_valence_states_at_300_K_per_cm3": 1.5e+21, "valence_top_at": "zone-boundary point k = (0.5, 0, 0.5)", "distance_to_the_next_valence_band_of_its_spin_eV": 0.04, "distance_to_the_valence_top_of_the_other_spin_eV": 0.83}, "structure": {"cell": {"a": 7.103, "b": 7.408, "c": 13.511, "alpha": 85.43, "beta": 83.51, "gamma": 73.76}, "sites": [["N", "2i", 0.333, 0.7575, 0.7561], ["H", "2i", 0.0106, 0.3335, 0.0756], ["H", "2i", 0.084, 0.6338, 0.0276], ["H", "2i", 0.1101, 0.1537, 0.832], ["H", "2i", 0.1355, 0.5513, 0.4085], ["H", "2i", 0.1308, 0.0429, 0.6413], ["H", "2i", 0.1875, 0.147, 0.1903], ["H", "2i", 0.1864, 0.2971, 0.541], ["H", "2i", 0.1936, 0.8176, 0.1441], ["H", "2i", 0.2537, 0.9478, 0.8313], ["H", "2i", 0.2339, 0.8933, 0.3216], ["H", "2i", 0.3578, 0.8439, 0.057], ["H", "2i", 0.3373, 0.6058, 0.5281], ["H", "2i", 0.3279, 0.1758, 0.9585], ["H", "2i", 0.3866, 0.0169, 0.6098], ["H", "2i", 0.3298, 0.3084, 0.0426], ["H", "2i", 0.3947, 0.5939, 0.8853], ["H", "2i", 0.4427, 0.2951, 0.6208], ["H", "2i", 0.4679, 0.2894, 0.8045], ["Co", "1a", 0, 0, 0], ["C", "2i", 0.1199, 0.5222, 0.212], ["C", "2i", 0.155, 0.3685, 0.2909], ["C", "2i", 0.1574, 0.4068, 0.3899], ["C", "2i", 0.1854, 0.1817, 0.2668], ["C", "2i", 0.1876, 0.2637, 0.4644], ["C", "2i", 0.2146, 0.0379, 0.3397], ["C", "2i", 0.2156, 0.0786, 0.4389], ["C", "2i", 0.2668, 0.9519, 0.6055], ["C", "2i", 0.3177, 0.7605, 0.6581], ["C", "2i", 0.3527, 0.5969, 0.6071], ["C", "2i", 0.3859, 0.5906, 0.806], ["C", "2i", 0.4092, 0.4248, 0.6594], ["C", "2i", 0.4261, 0.4205, 0.7608], ["O", "2i", 0.0525, 0.724, 0.9694], ["O", "2i", 0.076, 0.6911, 0.2361], ["O", "2i", 0.1365, 0.4762, 0.1217], ["O", "2i", 0.1926, 0.0569, 0.8749], ["O", "2i", 0.2276, 0.9054, 0.0912], ["O", "2i", 0.2468, 0.9273, 0.5044], ["O", "2i", 0.4089, 0.2413, 0.9865]], "relaxed_in": "r²SCAN+rVV10", "starting_structure": "a measured one from the Crystallography Open Database"}, "ground_state": {"method": "r²SCAN+rVV10", "program": "dft", "energy_above_hull_meV_per_atom": 146, "magnetic_order": "ferromagnetic", "kind_of_order_is_decided_in_this_method": false}, "notes_on_the_results": {"notes": ["The conduction band comes within 0.02 eV of its bottom at the zone-boundary point k = (0.5, 0, 0.5) too.", "Electrons, whose edge lies at the zone-boundary point k = (0, 0, 0.5): 1400 mₑ at 12° from a, 3400 at 12° from the normal to the ac plane and 76000 normal to the ab plane, with a harmonic mean of 2900. Their band comes within 0.02 eV of that edge at the zone-boundary point k = (0.5, 0, 0.5), where the gap counts as direct. Their density-of-states mass, that of one band with both spins which would hold as many carriers as all their valleys do, is 13.7 mₑ. At the edge's own wavevector, the next band of its spin lies 0.44 eV higher. Among the states within 0.1 eV of the edge, that vertical distance falls to about 0.43 eV. The other spin's edge lies about 0.44 eV higher.", "Holes, whose edge lies at the zone-boundary point k = (0.5, 0, 0.5): 2800 mₑ at 18° from [1−10], 3800 at 15° from [110] and over 100000 normal to the ab plane, with a harmonic mean of 4800. Their density-of-states mass, that of one band with both spins which would hold as many carriers as all their valleys do, is 15.1 mₑ. At the edge's own wavevector, the next band of its spin lies 0.05 eV lower. Among the states within 0.1 eV of the edge, that vertical distance falls to about 0.04 eV. The other spin's edge lies about 0.83 eV lower.", "HSE06 puts the conduction bottom at zone-boundary point k = (0, 0.5, 0), so the electrons' masses may differ from these.", "HSE06 puts the valence top at zone-boundary point k = (0.5, 0, 0), so the holes' masses may differ from these.", "The gap of these bands, 1.97 eV, is well under HSE06's, 4.51, but HSE06 can overstate the gaps of such compounds, so either may be the nearer.", "The remaining notes are on the crystal's structure and ground state.", "Its volume ends 7% smaller than in the measured structure from which it began. The calculation leaves out thermal and zero-point expansion.", "The magnetic order is undecided, since the lowest states are too close to rank with confidence. The spins lie 7.1 Å or more apart and hardly couple, so they would be paramagnetic at all but the lowest temperatures."], "on_the_method": {"known_error": "We have no test on magnets or on crystals of molecules or on bands as narrow as its electrons' and holes', whose masses depend strongly on the functional, and whose real carriers often hop as small polarons."}}, "run_times": {"this_property": ["r²SCAN+rVV10 single point with band energies, 4 runs (79 atoms, 80 k-points, spin-polarised): from 2.9 min (bands at 40 k-points) to 7.7 min (bands at 320 k-points) on 16 vCPUs (Intel Xeon), summing to 19 min.", "BoltzTraP2, band interpolation and Boltzmann transport (79 atoms, 5 bands, 50 irreducible k-points): 6 s on 4 vCPUs (Intel Xeon).", "Together these used 5.1 vCPU-hours."]}}